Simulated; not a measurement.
{"formula": "C20H18O2", "space_group": "P-1", "property": "band gap", "method": {"name": "HSE06, without phonons or spin–orbit coupling, but for the values that name the coupling", "program": "dft", "known_error": "In our tests on crystals of molecules or rare-gas atoms, HSE06's gap was 2 to 4.6 eV narrower than our G₀W₀'s and 3.8 narrower than one measured band gap, though 0.3 above one edge of absorption."}, "notes": ["HSE06's band edges were sought on its k-mesh, at points where the ground state's bands lie at or near their edges, and where its own levels pointed to a narrower gap. So a place that symmetry doesn't fix is usually taken from those bands, and is only rough.", "Coordinates of k are in the reciprocal axes of the conventional cell."], "structure": {"cell": {"a": 7.559, "b": 9.067, "c": 10.919, "alpha": 84.6, "beta": 84.79, "gamma": 69.09}, "sites": [["C", "2i", -0.0054, 0.2719, 0.1012], ["C", "2i", 0.0155, 0.3889, 0.7616], ["C", "2i", 0.0349, 0.3152, 0.231], ["C", "2i", 0.056, 0.734, 0.2232], ["C", "2i", 0.0996, 0.4576, 0.2111], ["C", "2i", 0.1431, 0.6003, 0.5617], ["C", "2i", 0.1512, 0.6483, 0.6879], ["C", "2i", 0.1693, 0.0591, 0.3705], ["C", "2i", 0.1764, 0.1738, 0.0314], ["C", "2i", 0.1962, 0.1726, 0.2828], ["C", "2i", 0.242, 0.7066, 0.1782], ["C", "2i", 0.2837, 0.4876, 0.5062], ["C", "2i", 0.2854, 0.4318, 0.1635], ["C", "2i", 0.3233, 0.9308, 0.4114], ["C", "2i", 0.3411, 0.23, 0.0087], ["C", "2i", 0.3555, 0.5554, 0.147], ["C", "2i", 0.381, 0.1516, 0.2333], ["C", "2i", 0.4045, 0.2676, 0.1306], ["C", "2i", 0.4654, 0.9753, 0.7242], ["C", "2i", 0.4936, 0.085, 0.6342], ["H", "2i", 0.0154, 0.6641, 0.5132], ["H", "2i", 0.0334, 0.1481, 0.7526], ["H", "2i", 0.0277, 0.0703, 0.4079], ["H", "2i", 0.0684, 0.616, 0.9545], ["H", "2i", 0.0882, 0.8968, 0.9371], ["H", "2i", 0.1603, 0.3644, 0.7251], ["H", "2i", 0.1906, 0.7538, 0.6812], ["H", "2i", 0.2661, 0.557, 0.7357], ["H", "2i", 0.276, 0.4592, 0.413], ["H", "2i", 0.2968, 0.8027, 0.1677], ["H", "2i", 0.3014, 0.3361, 0.9454], ["H", "2i", 0.3003, 0.8432, 0.4794], ["H", "2i", 0.3244, 0.9863, 0.7631], ["H", "2i", 0.4126, 0.4214, 0.5524], ["H", "2i", 0.3733, 0.1815, 0.5986], ["H", "2i", 0.4572, 0.1368, 0.9643], ["H", "2i", 0.4467, 0.7438, 0.8849], ["H", "2i", 0.5008, 0.5307, 0.1102], ["O", "2i", 0.1305, 0.8111, 0.8817], ["O", "2i", 0.1871, 0.0461, 0.9981]], "relaxed_in": "r²SCAN+rVV10", "starting_structure": "a measured one from the Crystallography Open Database"}, "values": {"band_gap_eV": 4.7, "gap_type": "direct", "valence_top_at": "near k = (0.18, 0.47, −0.25)", "conduction_bottom_at": "near k = (0.18, 0.47, −0.25)", "least_direct_gap_eV": 4.7, "band_gap_with_spin_orbit_eV": 4.7}, "ground_state": {"method": "r²SCAN+rVV10", "program": "dft", "energy_above_hull_meV_per_atom": 181, "band_gap_eV": 3.77, "magnetic_order": "none"}, "notes_on_the_results": {"notes": ["The conduction bands are as low at the zone-boundary point k = (0, 0.5, 0), to within 0.01 eV.", "Spin–orbit coupling doesn't change the gap in r²SCAN on this structure, and so is taken not to change HSE06's."]}, "run_times": {"this_property": ["HSE06 single point with band energies (80 atoms, 12 k-points, bands at 7 k-points): 48 s on 32 vCPUs (Intel Xeon).", "r²SCAN single point, 2 runs (80 atoms): 13 s (18 k-points) and 39 s (60 k-points) on 16 vCPUs (Intel Xeon).", "r²SCAN single point with band energies, 3 runs (80 atoms, 18 k-points): from 22 s (bands at 30 k-points) to 48 s (bands at 66 k-points) on 16 vCPUs (Intel Xeon), summing to 95 s.", "r²SCAN+SOC single point with band energies (80 atoms, 18 k-points, with a search for the band edges over many further k-points): 34 s on 16 vCPUs (Intel Xeon).", "Together these used 74 vCPU-minutes.", "Of these, the runs added for a study of the band edges with spin–orbit coupling (methods run: r²SCAN, r²SCAN+SOC) used 48 vCPU-minutes.", "A calculation may also rest on runs that weren't added for it."]}}